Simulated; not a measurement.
{"formula": "Ag2HgO2", "space_group": "P4_32_12", "property": "elastic stiffness", "method": {"name": "r²SCAN, from the stresses under strains of about 1% with the atoms relaxed, at 0 K", "program": "dft", "known_error": "In our tests of r²SCAN on semiconductors and insulators without moments, the bulk modulus was typically 6% from the measured one (167 crystals), and the shear modulus 4%, mostly too high (57)."}, "notes": ["The constants are the independent ones, in Voigt's notation, with x along a and y in the plane of a and b.", "The first three moduli are a polycrystal's, as Hill's means of Reuss's and Voigt's bounds, and they give the sound speeds and the Debye temperature. The hydrostatic bulk modulus is a single crystal's, in the limit of zero pressure. The minimum conductivity is Cahill's estimate of what vibrations alone would carry in the same solid fully disordered, at high temperature, and isn't the crystal's.", "An elastically stable crystal can still have unstable vibrations.", "The values leave out spin–orbit coupling.", "The remaining notes are on the crystal's structure and ground state.", "r²SCAN puts Cu's and Ag's filled d levels too high, so such a compound's gap is typically 0.8 to 1.5 eV too narrow, and can close."], "values": {"bulk_modulus_GPa": 53.6, "shear_modulus_GPa": 14.1, "young_modulus_GPa": 38.9, "poisson_ratio": 0.38, "elastically_stable": true, "elastic_constants_GPa": {"C11": 61.7, "C12": 37.7, "C13": 54.1, "C33": 105, "C44": 18.4, "C66": 9.5}, "density_g_per_cm3": 9.19, "hydrostatic_bulk_modulus_GPa": 49.3, "bulk_modulus_bounds_GPa": [49.3, 57.8], "shear_modulus_bounds_GPa": [13.4, 14.8], "universal_anisotropy_index": 0.68, "bulk_over_shear_modulus": 3.8, "young_moduli_along_x_y_z_GPa": [31.0, 31.0, 46.4], "linear_compressibilities_along_x_y_z_per_TPa": [11.1, 11.1, -1.91], "longitudinal_sound_speed_km_per_s": 2.81, "transverse_sound_speed_km_per_s": 1.24, "mean_sound_speed_km_per_s": 1.4, "debye_temperature_K": 165, "minimum_lattice_thermal_conductivity_W_per_m_K": 0.46}, "structure": {"cell": {"a": 6.222, "c": 8.371}, "sites": [["Ag", "8b", 0.0015, 0.2456, 0.1221], ["Hg", "4a", 0.7888, 0.7888, 0], ["O", "8b", 0.1233, 0.2519, 0.7334]], "relaxed_in": "r²SCAN", "starting_structure": "a measured one from the Crystallography Open Database"}, "ground_state": {"method": "r²SCAN", "program": "dft", "energy_above_hull_meV_per_atom": 0, "magnetic_order": "none"}, "run_times": {"this_property": ["r²SCAN relaxation in a fixed cell for the elastic constants, 5 runs (20 atoms, 245 k-points): from 21 s (1 step) to 95 s (4 steps) on 16 vCPUs (AMD EPYC), summing to 5.6 min.", "r²SCAN single point for the elastic constants (20 atoms, 245 k-points): 47 s on 4 vCPUs (AMD EPYC).", "Together these used 93 vCPU-minutes."]}}